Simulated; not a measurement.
{"formula": "K6ICl5", "space_group": "C2/m", "property": "effective masses", "method": {"name": "r²SCAN+rVV10 without spin–orbit coupling or phonons, as the bare bands' conductivity masses, averaged over each edge's carriers at 300 K", "program": "The DFT code and BoltzTraP2 26.3.1", "known_error": "We have no test on bands as narrow as its holes', whose masses depend strongly on the functional, and whose real carriers often hop as small polarons, while in our tests the electrons' masses of 12 semiconductors were 8% off HSE06's."}, "notes": ["A carrier's mass is the harmonic mean over directions.", "The distance to the next band is the least at one k-point, among the states within 0.1 eV of the edge.", "A density-of-states mass gives the effective density of states at 300 K, and can lie under the conductivity mass where a band isn't parabolic.", "Spin–orbit coupling on its heavy atoms can change the masses markedly.", "The remaining notes are on the crystal's structure and ground state.", "The gap of a halide in r²SCAN+rVV10 is typically 25 to 35% too narrow, by our tests.", "With spin–orbit coupling a gap in r²SCAN+rVV10 is usually too narrow, so it needn't be nearer the real one than the gap without."], "values": {"electron_mass_mₑ": 0.43, "electron_masses_by_direction_mₑ": {"along a": 0.43, "normal to the ab plane": 0.43, "along b": 0.44}, "electron_density_of_states_mass_mₑ": 0.43, "effective_density_of_conduction_states_at_300_K_per_cm3": 7e+18, "conduction_bottom_at": "Γ", "distance_to_the_next_conduction_band_eV": 1.84, "hole_mass_mₑ": 10, "hole_masses_by_direction_mₑ": {"at 14° from [101]": 5.4, "at 14° from [10−1]": 16, "along b": 20}, "hole_density_of_states_mass_mₑ": 7.7, "effective_density_of_valence_states_at_300_K_per_cm3": 5.3e+20, "valence_top_at": "Γ", "distance_to_the_next_valence_band_eV": 0.0}, "structure": {"cell": {"a": 7.816, "b": 13.522, "c": 7.805, "beta": 109.59}, "sites": [["K", "4i", 0.2653, 0, 0.7397], ["K", "8j", 0.2366, 0.3233, 0.741], ["I", "2a", 0, 0, 0], ["Cl", "2d", 0, 0.5, 0.5], ["Cl", "4g", 0, 0.3331, 0], ["Cl", "4h", 0, 0.162, 0.5]], "relaxed_in": "r²SCAN+rVV10", "starting_structure": "a calculated one from the Alexandria database"}, "ground_state": {"method": "r²SCAN+rVV10", "program": "dft", "energy_above_hull_meV_per_atom": 17, "magnetic_order": "none"}, "run_times": {"this_property": ["r²SCAN+rVV10 single point with band energies, 5 runs (12 atoms, 3×3×3 k-mesh): from 6 s (bands at 46 k-points) to 22 s (bands at 320 k-points) on 16 vCPUs, summing to 69 s.", "BoltzTraP2, band interpolation and Boltzmann transport (12 atoms, 4 bands, 343 irreducible k-points): 6 s on 4 vCPUs (AMD EPYC).", "Together these used 19 vCPU-minutes."]}}